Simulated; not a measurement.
{"formula": "CsAcHgTe3", "space_group": "Cmcm", "property": "Bader charges", "method": {"name": "r²SCAN+rVV10, with Bader's analysis of the density", "program": "our DFT code", "known_error": "In our tests on over 100 crystals, our DFT code's and VASP's mean charges of an element differed by 0.01 e in the median, and by about 0.3 e at most, in perchlorates, where our DFT code's match a calculation with all the electrons."}, "notes": ["Sites are numbered by element in the order of the structure's list, and are given only where an element's atoms differ by 0.05 e or more.", "A Bader charge is not an oxidation state: in a salt it's usually smaller, and in an alloy it also counts how the atoms share the space.", "Our own script averages the atoms' charges, and gives any maximum of the density on a bond between two like atoms of a non-metal or metalloid to those atoms.", "The values leave out spin–orbit coupling.", "The remaining notes are on the crystal's structure and ground state.", "The gap in r²SCAN+rVV10 is typically 20 to 30% too narrow, by our tests.", "With spin–orbit coupling a gap in r²SCAN+rVV10 is usually too narrow, so it needn't be nearer the real one than the gap without."], "values": {"mean_charges_e": {"Cs": 0.79, "Hg": 0.03, "Ac": 1.92, "Te": -0.91}, "charges_of_unlike_sites_e": {"Te1": -0.87, "Te2": -0.93}, "mean_basin_volumes_Å3": {"Cs": 39.9, "Hg": 28.3, "Ac": 26.9, "Te": 49.7}}, "structure": {"cell": {"a": 4.746, "b": 16.513, "c": 12.466}, "sites": [["Cs", "4c", 0, 0.2538, 0.25], ["Hg", "4c", 0, 0.5446, 0.25], ["Ac", "4a", 0, 0, 0], ["Te", "4c", 0, 0.9348, 0.25], ["Te", "8f", 0, 0.3653, 0.5585]], "relaxed_in": "r²SCAN+rVV10", "starting_structure": "a calculated one, made by putting other elements into a structure from the Materials Project or the Crystallography Open Database and relaxing it with the learned potential PET-OMat"}, "ground_state": {"method": "r²SCAN+rVV10", "program": "our DFT code", "energy_above_hull_meV_per_atom": 0, "magnetic_order": "none"}, "run_times": {"this_property": ["Our DFT code, r²SCAN+rVV10 single point with Bader charges (12 atoms, 96 k-points): 47 s on 4 vCPUs (AMD EPYC)."]}}